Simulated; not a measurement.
{"formula": "V2Cr4Ge3C3", "space_group": "C2/c", "property": "altermagnetism and spin splitting", "method": {"name": "r²SCAN", "program": "dft", "known_error": "Its classing of a given order agreed with a second analysis for all 137 antiferromagnets in our tests, so it is as sure as the calculated order and structure."}, "notes": ["The remaining notes are on the crystal's structure and ground state.", "r²SCAN puts the magnetic metals Cr, Fe and Co too low in energy beside many of their compounds, so one that has been made can seem unstable, most of all where that element is among its competing phases.", "r²SCAN can give a metal moments that are too large, or that the real one lacks, and can choose the wrong order."], "caution": "The crystal's structure or ground state is in some doubt; see the notes after the results.", "values": {"is_altermagnet": false, "largest_spin_moment_within_a_sphere_μB": 1.5, "best_other_order_less_best_altermagnet_meV_per_magnetic_atom": -3.7}, "structure": {"cell": {"a": 8.931, "b": 5.167, "c": 12.318, "beta": 104.05}, "sites": [["V", "8f", 0.0527, 0.0837, 0.9081], ["Cr", "8f", 0.1123, 0.4167, 0.0873], ["Cr", "8f", 0.2207, 0.4163, 0.4129], ["Ge", "4e", 0, 0.5715, 0.25], ["Ge", "8f", 0.1727, 0.0893, 0.25], ["C", "4c", 0.25, 0.25, 0], ["C", "8f", 0.0826, 0.2476, 0.5]], "relaxed_in": "r²SCAN", "starting_structure": "a calculated one from the Open Quantum Materials Database"}, "ground_state": {"method": "r²SCAN", "program": "dft", "energy_above_hull_meV_per_atom": 29, "magnetic_order": "antiferromagnetic", "kind_of_order_is_decided_in_this_method": false}, "notes_on_the_results": {"notes": ["In the calculated order, spins are opposed in all of the Cr2–Cr2 pairs at 2.70 Å and in all of the Cr1–Cr1 pairs at 2.70 Å. An element's sites are numbered as they come in the structure. The real crystal's pattern can be another.", "It isn't an altermagnet, since an inversion takes one spin's atoms to the other's, which makes the two spins' bands the same at every k-point. Of the orders that were searched, the best altermagnet lies within 4 meV per Cr of it, which is too close to rank.", "The remaining notes are on the crystal's structure and ground state.", "The magnetic order is undecided, since the lowest states are too close to rank with confidence.", "Against the structure on which the magnetic orders were first compared, the lowest one's relaxation strains the crystal by up to 3.1% and shifts atoms by up to 0.05 Å."]}}